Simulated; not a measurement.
{"formula": "AgGeF5", "space_group": "C2/c", "property": "refractive index and optical absorption", "method": {"name": "r²SCAN by independent particles, moved to HSE06's gap, without excitons, local fields, phonons or spin–orbit coupling", "program": "dft", "known_error": "In our tests on 54 crystals with direct gaps over 1.2 eV, it missed the refractive index measured below the gap by 3% on average, while Abbe numbers were about a quarter too high, and absorption near the edge was often only half the measured."}, "notes": ["The onsets rest on HSE06's gap, which is too narrow in such halides, and leave out excitons, which lower a real edge and so take back part of that error. In our tests on five, that gap lay from 1.5 eV under the measured edge of absorption to 0.3 above it.", "The remaining notes are on the crystal's structure and ground state.", "r²SCAN puts Cu's and Ag's filled d levels too high, so such a compound's gap is typically 1 to 2 eV too narrow, and can close."], "caution": "Some of these results are doubtful; see the notes after them.", "structure": {"cell": {"a": 8.733, "b": 6.578, "c": 7.497, "beta": 112.84}, "sites": [["Ag", "4e", 0, 0.478, 0.25], ["Ge", "4a", 0, 0, 0], ["F", "4e", 0, 0.0503, 0.25], ["F", "8f", 0.0639, 0.2563, -0.0023], ["F", "8f", 0.2082, 0.079, 0.6064]], "relaxed_in": "r²SCAN", "starting_structure": "a calculated one from the Open Quantum Materials Database"}, "values": {"refractive_index_at_long_wavelengths": 1.5, "electronic_permittivity": 2.24, "refractive_index_at_589_nm": 1.51, "refractive_index_at_589_nm_by_polarisation": {"at 7° from c": 1.5, "along b": 1.51, "nearly perpendicular to the bc plane": 1.52}, "birefringence_at_long_wavelengths": 0.02, "birefringence_at_589_nm": 0.023, "abbe_number": 60, "onset_of_direct_absorption_at_1_per_μm_eV": 4.7, "onset_above_band_gap_eV": 0.58, "onset_of_direct_absorption_at_10_per_μm_eV": 7.37, "direct_absorption_at_589_nm_per_μm": 0, "efficiency_of_an_ideal_solar_cell_0.5_μm_thick_by_direct_absorption_percent": 0.0}, "ground_state": {"method": "r²SCAN", "program": "dft", "energy_above_hull_meV_per_atom": 18, "magnetic_order": "none"}, "notes_on_the_results": {"notes": ["Every transition is moved up by 1.54 eV, which makes the least direct gap 4.14 eV, as in HSE06. That is also its band gap, to within 0.02 eV.", "The transition across r²SCAN's least direct gap, at Γ, is forbidden or nearly so: its Kane energy 2|p|²/m is under 0.01 eV. No transition at that point up to 3.0 eV higher has a mean Kane energy of 1 eV.", "Direct absorption that is under 1 per μm, but can still matter in a thick piece, begins at the least direct gap of 4.14 eV.", "Some polarisation reaches 1 per μm at 4.54 eV, and at 4.81 eV all of them do, a spread of 0.27 eV. The first polarisation lies nearly perpendicular to the bc plane and the last at 4° from c, 78° apart.", "Spin–orbit coupling, which is left out, narrows the band gap by 0.09 eV, and may move the onsets by as much.", "The remaining notes are on the crystal's structure and ground state.", "The crystal lies 18 meV per atom above another structure of this formula, one from Alexandria in space group C2/c too but with its atoms arranged differently."]}, "run_times": {"this_property": ["HSE06 single point with band energies (14 atoms, 48 k-points, bands at 5 k-points): 19 s on 16 vCPUs (AMD EPYC).", "r²SCAN single point with independent-particle optics (14 atoms, 96 k-points, 48-point k-mesh for the optics, 111 bands, k·p interpolation between the k-points): 52 s on 4 vCPUs (AMD EPYC).", "r²SCAN single point with independent-particle optics (14 atoms, 96 k-points, 1 k-point for the optics, 23 empty bands): 18 s on 4 vCPUs (AMD EPYC).", "Together these used 9.7 vCPU-minutes."]}}